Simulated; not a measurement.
{"formula": "Tl3Nd2AcTe6", "space_group": "C2/m", "property": "band gap", "method": {"name": "HSE06, without phonons or spin–orbit coupling, but for the values that name the coupling", "program": "our DFT code", "known_error": "In our tests on six semiconductors with 4f electrons in the core, HSE06's gap was narrower than the measured one, mostly an edge of absorption, by 0.35 eV on average and by up to 0.6."}, "notes": ["Real 4f levels can lie within the gap, and absorb light below it.", "Coordinates of k are in the reciprocal axes of the conventional cell.", "The remaining notes are on the crystal's structure and ground state.", "Nd is calculated as trivalent, with its 4f electrons held in the core, so their moment and levels are left out. Its PAW file is pslibrary's, regenerated with an added f projector that was set by agreement with VASP.", "The ground state's values with spin–orbit coupling are our DFT code's without it, plus the changes that VASP finds in r²SCAN, since our DFT code can't add it with our PAW files that hold 4f electrons in the core."], "caution": "The crystal's structure or ground state is in some doubt; see the notes after the results.", "values": {"band_gap_eV": 1.19, "gap_type": "indirect", "valence_top_at": "zone-boundary point k = (0, 0, 0.5)", "conduction_bottom_at": "zone-boundary point k = (0.5, 0.5, −0.5)", "least_direct_gap_eV": 2.05, "least_direct_gap_at": "zone-boundary point k = (0, 0, 0.5)", "band_gap_with_spin_orbit_eV": 1.08, "least_direct_gap_with_spin_orbit_eV": 1.86}, "structure": {"cell": {"a": 7.998, "b": 13.842, "c": 8.483, "beta": 108.3}, "sites": [["Tl", "2a", 0, 0, 0], ["Tl", "4g", 0, 0.3366, 0], ["Nd", "4h", 0, 0.1671, 0.5], ["Ac", "2d", 0, 0.5, 0.5], ["Te", "4i", 0.2294, 0, 0.724], ["Te", "8j", 0.2485, 0.3275, 0.7275]], "relaxed_in": "r²SCAN+rVV10", "starting_structure": "a calculated one from the Alexandria database"}, "ground_state": {"method": "r²SCAN+rVV10", "program": "our DFT code", "energy_above_hull_meV_per_atom": 12, "band_gap_eV": 0.97, "band_gap_with_spin_orbit_eV": 0.86, "magnetic_order_without_4f_moments": "none"}, "notes_on_the_results": {"notes": ["The gap with spin–orbit coupling is HSE06's, less the 0.11 eV that the coupling takes from the gap in VASP's r²SCAN on this structure. That is only an estimate, and may be too wide, since VASP's band edges weren't searched for. The least direct gap with it is estimated in the same way. The coupling can't be added in our DFT code, since our PAW files with 4f electrons in the core are only scalar-relativistic.", "The remaining notes are on the crystal's structure and ground state.", "The ground state's band edges weren't searched for again with spin–orbit coupling, so its gap with that may be too wide."]}, "run_times": {"this_property": ["Our DFT code, HSE06 single point with band energies (12 atoms, 30 k-points, bands at 5 k-points): 5.2 min on 32 vCPUs (Intel Xeon)."]}}